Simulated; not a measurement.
{"formula": "Ce2Cu5Zn2", "space_group": "R-3m", "property": "magnetic ground state among collinear orders", "method": {"name": "r²SCAN", "program": "dft", "known_error": "On compounds of Ce, Yb and the actinides in our tests, it told rightly whether a magnet has a net moment or is an antiferromagnet in 29 of 41, and gave moments to 30 of 43 that have no magnetic order. Its competing phases and elements may have used any of our builds. Put on one zero, their energies agreed within 0.13 meV per atom in nine of ten, but about one magnetic run in fifty ended in another state."}, "notes": ["The moments are spins alone, and a site's is that within a sphere whose radius is about 0.4 of its atom's shortest bond.", "A label such as Ce1 counts that element's sites, in the structure's order.", "The polarisation is averaged over about 0.1 eV.", "r²SCAN leaves the 4f electron of trivalent Ce at the Fermi level, which can make an insulator a metal. A partly filled 4f shell has several states in r²SCAN, and a calculation can end in one that is up to 0.1 eV per atom above the lowest.", "r²SCAN can give a metal moments that are too large, or that the real one lacks, and can choose the wrong order.", "The moment on Ce is the spin alone, without the orbital moment, which opposes the spin and is usually larger."], "caution": "Some of these results are doubtful; see the notes after them.", "structure": {"cell": {"a": 5.217, "c": 37.738}, "sites": [["Ce", "6c", 0, 0, 0.3475], ["Ce", "6c", 0, 0, 0.4452], ["Cu", "6c", 0, 0, 0.1119], ["Cu", "6c", 0, 0, 0.2228], ["Cu", "18h", 0.1649, 0.8351, 0.9421], ["Zn", "3a", 0, 0, 0], ["Zn", "9d", 0.5, 0, 0.5]], "relaxed_in": "r²SCAN", "starting_structure": "a calculated one from the Materials Project"}, "values": {"magnetic_order": "ferrimagnetic", "kind_of_order_is_decided_in_this_method": false, "net_moment_μB_per_formula_unit": 1.03, "magnetisation_T": 0.081, "site_moments_μB": {"Ce1": [0.86, 0.83], "Ce2": [0.94, -0.94]}, "spin_polarisation_at_fermi_level_percent": 17, "list_of_orders": [{"order": "spins opposed in 1/3 of the Ce1–Ce1 pairs at 3.13 Å, none of the Ce1–Ce2 pairs at 3.72 Å and all of the Ce2–Ce2 pairs at 4.20 Å", "energy_meV_per_magnetic_atom": -46}, {"order": "spins opposed in 1/3 of the Ce1–Ce1 pairs at 3.13 Å, none of the Ce1–Ce2 pairs at 3.72 Å and none of the Ce2–Ce2 pairs at 4.20 Å", "energy_meV_per_magnetic_atom": -43}, {"order": "spins opposed in 2/3 of the Ce1–Ce1 pairs at 3.13 Å, none of the Ce1–Ce2 pairs at 3.72 Å and none of the Ce2–Ce2 pairs at 4.20 Å", "energy_meV_per_magnetic_atom": -43}, {"order": "the ground state's order (spins opposed in none of the Ce1–Ce1 pairs at 3.13 Å, half of the Ce1–Ce2 pairs at 3.72 Å and all of the Ce2–Ce2 pairs at 4.20 Å)", "energy_meV_per_magnetic_atom": -0.1}, {"order": "spins opposed in none of the Ce1–Ce1 pairs at 3.13 Å, all of the Ce1–Ce2 pairs at 3.72 Å and none of the Ce2–Ce2 pairs at 4.20 Å", "energy_meV_per_magnetic_atom": 0}, {"order": "spins opposed in all of the Ce1–Ce1 pairs at 3.13 Å, none of the Ce1–Ce2 pairs at 3.72 Å and none of the Ce2–Ce2 pairs at 4.20 Å", "energy_meV_per_magnetic_atom": 27}]}, "ground_state": {"method": "r²SCAN", "program": "dft", "energy_above_hull_meV_per_atom": 32}, "notes_on_the_results": {"notes": ["By their coarse meshes of k-points, the list's energies can be several meV off.", "The magnetic order is undecided, since the lowest states are too close to rank with confidence. One of them has opposed spins and no net moment, and the values are for another. Spins are parallel out to 3.20 Å, and opposed in half of the Ce1–Ce2 pairs at 3.69 Å and in all of the Ce2–Ce2 pairs at 4.14 Å.", "This is the lowest state found from 17 collinear starts. The list's distances and energies, per Ce, are from rougher runs with fewer k-points, on the structure relaxed from parallel spins. With the two compared states relaxed and with the full k-points, this state lies 48 meV per Ce below parallel spins. The order that is lowest in the list has no final run to set against this one, so the pattern of the opposed spins is in doubt. The list leaves out further states, from −41 up.", "In our runs on such 4f spins, the parallel order and the best opposed one mostly lie within a few meV, so a difference this large probably comes from another filling of the 4f orbitals. So the order is in doubt.", "This order would keep the crystal's symmetry, but gains by a distortion that changes it, to which another order led.", "A distortion to a lower symmetry strains the crystal by up to 0.3% and shifts atoms by up to 0.02 Å, which is averaged out in the structure that is given."]}}